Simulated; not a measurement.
{"formula": "Ti3Ir2Ge3", "space_group": "P-62m", "property": "electric field gradients and quadrupole couplings", "method": {"name": "r²SCAN", "program": "dft", "known_error": "These runs use the DFT code's usual PAW data, as the ground state did."}, "notes": ["The gradients are for atoms at rest. Vzz is the tensor's principal value of largest size. A coupling is the size of eQVzz/h, for the isotope's tabulated quadrupole moment Q (Stone, IAEA, INDC(NDS)-0833, 2021).", "Spin–orbit coupling is left out, which can move the gradients at and beside Ir. In our tests it moved some heavy elements' by next to nothing, and Bi's in Bi₂Se₃ by over half."], "caution": "Some of these results are doubtful; see the notes after them.", "structure": {"cell": {"a": 7.089, "c": 2.917}, "sites": [["Ti", "3f", 0.3448, 0, 0], ["Ir", "2d", "1/3", "2/3", 0.5], ["Ge", "3g", 0.7127, 0, 0.5]], "relaxed_in": "r²SCAN", "starting_structure": "a calculated one from the Alexandria database"}, "values": {"sites": {"Ti": {"Vzz_1e21_V_per_m2": 5.64, "asymmetry": 0.17, "isotope": "49Ti", "quadrupole_coupling_size_MHz": 33.7, "highest_NQR_line_MHz": 7.2}, "Ir": {"Vzz_1e21_V_per_m2": 9.68, "asymmetry": 0.09, "Vzz_axis": "along c", "isotope": "191Ir", "quadrupole_coupling_size_MHz": 191, "highest_NQR_line_MHz": 95.7}, "Ge": {"Vzz_1e21_V_per_m2": -9.49, "asymmetry": 0.74, "isotope": "73Ge", "quadrupole_coupling_size_MHz": 45.0, "highest_NQR_line_MHz": 7.15}}}, "ground_state": {"method": "r²SCAN", "program": "dft", "energy_above_hull_meV_per_atom": 67, "magnetic_order": "ferrimagnetic", "kind_of_order_is_decided_in_this_method": false}, "notes_on_the_results": {"notes": ["By Löwdin's projections in the DFT code, Ir's d orbitals hold 8.02 electrons, and dxy + dx²−y² − (dxz + dyz)/2 − dz² is +0.07, with z along the axis of Vzz. These counts move charge from anions to cations, so they compare only between sites with like neighbours, and to about 0.03 electron. A positive imbalance makes Vzz more positive, but uneven p orbitals, which aren't counted, often outweigh it.", "The gradient at Ir is less sure than the known error says.", "At Ti and Ge, a coarser mesh of k-points may change the gradient by up to a quarter, or by 0.04 × 10²¹ V/m² where it is small.", "The gradients are those of the magnetic state, whose order, uneven filling of the orbitals or slight distortion can give a site a gradient or an asymmetry that the structure's symmetry forbids. Where it makes a site's atoms differ, the largest is given. Vzz runs from +5.44 to +5.64 at Ti. An NQR line leaves out the hyperfine field of that order, which would split it.", "The remaining notes are on the crystal's structure and ground state.", "The magnetic order is undecided, since most of the net moment is that of Ti spins, alone or in chains or layers, on which the other spins' couplings largely cancel, and no order was obtained that differs only in that these alternate. DFT often gives a metal weak moments that the real one lacks, so this one's may not be real."]}, "run_times": {"this_property": ["r²SCAN single point with electric field gradients (8 atoms, 3,360 k-points, spin-polarised): 94 s on 16 vCPUs (Intel Xeon).", "r²SCAN single point with electric field gradients on a coarser k-mesh as a check (8 atoms, 1,536 k-points, spin-polarised): 73 s on 16 vCPUs (Intel Xeon).", "r²SCAN single point (8 atoms, 833 k-points, spin-polarised): 57 s on 16 vCPUs (AMD EPYC).", "Together these used 60 vCPU-minutes."]}}